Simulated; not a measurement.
{"what": "the N 1s and Ti 2p XPS lines at a defect", "defect": "interstitial N", "place": "in the electrode's outer plane at interface 1", "stack": "monoclinic HfO₂(010) between TiN(001) electrodes with 7.5 more O per nm²", "series": ["XPS lines: Interstitials at interface 1, in a stack of monoclinic HfO₂(010) between TiN(001) electrodes with 7.5 more O per nm², by the element", "XPS lines: Interstitial N at the interface, for monoclinic HfO₂ between electrodes, by the electrode"], "model": "The clean cell has 304 atoms and an area of 107 Å², with sides of 10.6 and 10.7 Å. It repeats the electrode and the oxide with no vacuum, so it's a shorted capacitor with two interfaces, whose outer planes of metal are 21.9 Å apart. The electrode is 5 atomic planes of rock-salt TiN(001). It's strained by +2.5% and −3.0% in the plane, to fit the oxide, which has r²SCAN's lattice. The oxide has 8 O atoms beyond its formula for each interface. From interface 1 to 2, its planes of 8 cations have 16, 16, 16, 16, 16, 16, 16 and 16 O atoms before, between and after them. The learned potential PET-MAD annealed its faces from 2200 K, with springs that kept the electrode whole and the layers from mixing. r²SCAN took the lowest of 3 such stacks, tried 14 local disturbances on it (none of the last round lowered it by over 0.06 eV), and relaxed its atoms and period. It is one model, and a real interface has many structures.", "method": "XPS binding energies by ΔSCF in VASP 6.6.1, with plane waves to 420 eV and PAW potentials, in the meta-GGA r²SCAN, the meta-GGA LAK and the GGA PBEsol, each self-consistent. A binding energy is the total energy with one core electron taken from one atom, less the ground state's, with the atoms held. The valence electrons relax about the hole. The hole is spherical and has no spin, and the other core electrons are frozen, so there are no multiplets, spin–orbit splittings, satellites or widths. The structures were relaxed beforehand in our DFT code's r²SCAN. The runs have the one k-point (¼, ¼, 0), 0.2 eV of Gaussian smearing and no spin. The electron goes to the Fermi level, so the cell stays neutral. The hole's periodic images are removed by this study's own model of a Gaussian charge between grounded plates, with the oxide's calculated optical permittivity. The metal's electrons screen the hole, partly on its own atom, whose gain is counted in the bands within about 1 eV of the Fermi level. Holes are made only in the metal and within about 5.5 Å of it, since in so small a cell a further one and its images can pull the oxide's conduction band down to the Fermi level. The defect has the lowest form that a search found near its site, from starts that were built by rule or proposed by learned potentials. It's named as it was built, and its bonds show what it became. Only a few of the added and near atoms have a hole. Most near ones were picked for a bond to an added atom or for the largest change of their potential in our DFT code, so they aren't typical. The Fermi level sets its charge. Its own images are removed by that model too, with the static permittivity and a charge that is fitted to the far atoms' levels. The PAW files are Hf_sv_GW, N, O and Ti_sv. Where mixing didn't settle, a run went on by direct minimisation, and any error from FEXCP is that first try's.", "known_errors": "Against measurements, this study's HSE06 values (r²SCAN's at metals) were off on average by 0.32 eV (28.4%) in 55 shifts of atoms at interfaces or defects (with the right sign in 50 of the 51 of 0.3 eV or more), 0.33 eV (12.1%) in 16 shifts between layers (with the right sign in 16 of the 16 of 0.3 eV or more) and 0.42 eV (42% of a typical shift of 1 eV) in 38 lines counted from another element's or from a metal's Fermi level. Our marks are 25% with nine right signs in ten for each of the first two groups, and 0.5 eV for the third. By those, the first misses. Without GeO₂'s values, whose miss led us to change Ge's PAW file, the first group was 0.29 eV (26.6%) off, and the first misses. 49 more measured values have no calculated one. A measured peak's assignment to a bonding is itself often inferred, and some were measured on another shell, as Ga's and Ge's 3d. As a test of the frozen core, HSE06's shifts between gas molecules were set against all-electron ΔSCF in PySCF: N 1s was, on average over 5 shifts, 0.07 eV (2%) off; Ti 2p was, in one shift, 0.29 eV (7%) too large. The oxide's binding energies include this model's interface dipole, and are probably too high: against 18 measurements, such stacks' barriers for electrons in our DFT code's HSE06 were 0.8 eV off on average (25%) with oxidised interfaces and 1.3 eV (42%) with stoichiometric ones, mostly too low. In r²SCAN, in two stacks on Ru, a 4 × 4 mesh of k-points lowered the metal's line by 0.12 to 0.13 eV, which can be most of a metal atom's shift, and six of the oxide's by up to 0.06 eV (6% of a shift of 1 eV). In four stacks, twice the area moved eight of the oxide's lines by −0.07 to +0.12 eV. It raised most those whose hole draws part of an electron into the oxide, as happens where the barrier is low. ", "notes": ["With the defect, 11 bonds beyond the defect's own atoms have formed or broken, so the changes include a rearrangement of the stack."], "conventions": "A shift is positive where the binding energy is higher, and counts from a layer's mean line in the clean stack: N 1s and Ti 2p from that of the electrode. A mean line is that of the layer's regular inner atoms, with their mean initial state and the mean screening of up to three of them. In the oxide they are those 3 to 5.5 Å from the metal, which screens them more than it would a thick film, and so unevenly that this zero is uncertain by a few tenths of an eV. A shift's initial-state part is that of the core's Kohn–Sham level in the ground state, and its final-state part is the rest, which comes from how the hole is screened. Each binding energy is calculated as a difference from the same line in a gas, and put on an absolute scale by the measured N 1s at 405.56 eV in NH₃ (as given in Huang, J. Chem. Theory Comput., 20, 7990, 2024) and Ti 2p₃/₂ at 465.4 eV in TiCl₄ (as given in Kahk, Faraday Discuss., 236, 364, 2022). A shift uses no measured value. Bader charges are our DFT code's, in r²SCAN, without the hole. Atoms keep their numbers in the clean stack. A depth counts from the plane that divides two layers, which an interface's own atoms can lie on either side of. Added atoms follow the last. A change is an atom's binding energy with the defect, less its own in the clean stack. Places in Å count from the defect's centre, with z across the layers.", "mean_lines_of_the_clean_stack": [{"line": "Ti 2p", "layer": "electrode", "inner_atoms": 12, "of_which_a_hole_counts_in_the_mean": 1, "shift_eV": "the zero", "Ti 2p₃/₂ binding energy from the Fermi level, eV": {"r²SCAN": 455.15, "LAK": 455.02, "PBEsol": 455.58}, "standard_deviation_of_their_initial_state_shifts_in_PBEsol_eV": 0.04}, {"line": "N 1s", "layer": "electrode", "inner_atoms": 12, "of_which_a_hole_counts_in_the_mean": 1, "shift_eV": "the zero", "N 1s binding energy from the Fermi level, eV": {"r²SCAN": 397.06, "LAK": 397.0, "PBEsol": 397.29}, "standard_deviation_of_their_initial_state_shifts_in_PBEsol_eV": 0.08}], "the_same_atoms_in_the_clean_stack": [{"atom": "N107", "place": "in the electrode's outer plane at interface 1", "bonds_angstrom": {"Ti92": 1.945, "Ti119": 2.213, "Ti118": 2.215, "Ti111": 2.286, "Ti112": 2.301}, "bader_charge": -1.61, "N 1s shift, eV": {"r²SCAN": -0.84, "LAK": -0.85, "PBEsol": -0.82}, "parts_of_PBEsol's_shift_eV": {"initial_state": -0.8, "final_state": -0.02}, "N 1s binding energy from the Fermi level, eV": {"r²SCAN": 396.23, "LAK": 396.14, "PBEsol": 396.47}}, {"atom": "Ti119", "place": "0.6 Å outside the electrode's outer plane at interface 1", "bonds_angstrom": {"O293": 1.848, "O127": 2.013, "O124": 2.137, "N108": 2.198, "N107": 2.213, "N116": 2.351, "N117": 2.424}, "bader_charge": 2.16, "Ti 2p shift, eV": {"r²SCAN": 1.49, "LAK": 1.55, "PBEsol": 1.29}, "parts_of_PBEsol's_shift_eV": {"initial_state": 1.06, "final_state": 0.23}, "Ti 2p₃/₂ binding energy from the Fermi level, eV": {"r²SCAN": 456.64, "LAK": 456.57, "PBEsol": 456.87}}], "with_the_defect": [{"place": "in the electrode's outer plane at interface 1", "new_bonds_angstrom": {"Ti92–N305": 2.04, "N99–Ti103": 2.43, "N100–Ti103": 2.24, "N107–N305": 1.4, "Ti111–O121": 2.22, "Ti118–N305": 2.04, "Ti119–O289": 2.31, "Ti119–N305": 2.16}, "broken_bonds_angstrom": {"N79–Ti111": 3.07, "N100–Ti112": 3.12, "N106–Ti111": 2.87, "N107–Ti118": 3.07, "N107–Ti119": 3.24, "N108–Ti119": 2.88, "Ti118–O293": 2.74}, "atoms_with_a_hole": [{"atom": "N305", "which": "added", "place": "in the electrode's outer plane at interface 1", "bonds_angstrom": {"N107": 1.397, "Ti92": 2.042, "Ti118": 2.044, "Ti119": 2.161}, "bader_charge": -0.97, "N 1s shift, eV": {"r²SCAN": 0.35, "LAK": 0.34, "PBEsol": 0.3}, "parts_of_PBEsol's_shift_eV": {"initial_state": 0.04, "final_state": 0.26}, "N 1s binding energy from the Fermi level, eV": {"r²SCAN": 397.41, "LAK": 397.34, "PBEsol": 397.59}}, {"atom": "N107", "which": "bonded to the added N", "place": "in the electrode's outer plane at interface 1", "bonds_angstrom": {"N305": 1.397, "Ti92": 1.997, "Ti112": 2.01, "Ti111": 2.076}, "bader_charge": -0.97, "N 1s shift, eV": {"r²SCAN": 0.34, "LAK": 0.34, "PBEsol": 0.28}, "parts_of_PBEsol's_shift_eV": {"initial_state": -0.06, "final_state": 0.34}, "N 1s binding energy from the Fermi level, eV": {"r²SCAN": 397.41, "LAK": 397.34, "PBEsol": 397.57}, "change_eV": {"r²SCAN": 1.18, "LAK": 1.2, "PBEsol": 1.1}, "parts_of_PBEsol's_change_eV": {"initial_state": 0.74, "final_state": 0.36}}, {"atom": "Ti119", "which": "bonded to the added N", "place": "0.9 Å outside the electrode's outer plane at interface 1", "bonds_angstrom": {"O293": 1.754, "O127": 2.011, "N116": 2.131, "N305": 2.161, "O289": 2.309, "O124": 2.373, "N117": 2.392}, "bader_charge": 2.15, "Ti 2p shift, eV": {"r²SCAN": 1.45, "LAK": 1.52, "PBEsol": 1.21}, "parts_of_PBEsol's_shift_eV": {"initial_state": 0.7, "final_state": 0.51}, "Ti 2p₃/₂ binding energy from the Fermi level, eV": {"r²SCAN": 456.6, "LAK": 456.55, "PBEsol": 456.79}, "change_eV": {"r²SCAN": -0.04, "LAK": -0.03, "PBEsol": -0.08}, "parts_of_PBEsol's_change_eV": {"initial_state": -0.36, "final_state": 0.28}}], "near_atoms_angstrom": {"N305": [0.0, 0.0, 0.0], "N107": [-0.85, 1.11, -0.07], "Ti92": [-0.4, 0.54, -1.93], "Ti118": [1.96, 0.06, 0.58], "Ti119": [-0.3, -1.92, 0.95], "N116": [1.45, -2.0, -0.26], "Ti112": [-2.53, 0.52, 0.86], "O293": [0.5, -1.36, 2.41], "O124": [-1.75, -0.5, 2.19], "O126": [1.56, 1.08, 2.14], "N88": [1.65, 0.16, -2.38], "N89": [-0.7, -1.54, -2.37], "N108": [-2.82, -1.17, -0.22], "N106": [2.08, 2.25, -0.22], "Ti111": [-0.53, 3.02, 0.67], "O292": [-1.08, 2.01, 2.24], "Ti95": [1.35, -1.9, -2.26]}, "PBEsol's initial-state changes of the near atoms' lines, with no hole, eV": {"N107 1s": 0.74, "Ti92 2p": -0.12, "Ti118 2p": -0.35, "Ti119 2p": -0.36, "N116 1s": -0.1, "Ti112 2p": -0.43, "O293 1s": 0.11, "O124 1s": 0.37, "O126 1s": 0.06, "N88 1s": -0.13, "N89 1s": -0.19, "N108 1s": -0.21, "N106 1s": -0.15, "Ti111 2p": -0.49, "O292 1s": -0.26, "Ti95 2p": 0.13}}], "agreement_of_the_functionals_on_the_changes": {"margin": 0.1, "all methods": {"on_each_atom's_sign": {"agree": 1, "disagree": 0, "too_close_to_tell": 1}, "on_each_pair's_order": {"agree": 1, "disagree": 0}}, "LAK against r²SCAN": {"on_each_atom's_sign": {"agree": 1, "disagree": 0, "too_close_to_tell": 1}, "on_each_pair's_order": {"agree": 1, "disagree": 0}, "mean_difference": 0.015, "mean_absolute_difference_as_percent_of_the_mean_size": 2.5, "mean_absolute_difference_in_changes_between_atoms_as_percent_of_their_mean_size": 0.8}, "PBEsol against r²SCAN": {"on_each_atom's_sign": {"agree": 1, "disagree": 0, "too_close_to_tell": 1}, "on_each_pair's_order": {"agree": 1, "disagree": 0}, "mean_difference": -0.06, "mean_absolute_difference_as_percent_of_the_mean_size": 9.8, "mean_absolute_difference_in_changes_between_atoms_as_percent_of_their_mean_size": 3.3}}, "median minutes for one hole on 32 CPUs, with each functional starting from the last one's orbitals": {"PBEsol": 17.2, "r²SCAN": 12.4, "LAK": 18.5}, "run_times": ["single points of the ground state in VASP, in PBEsol, then r²SCAN, then LAK, 2 runs (304 to 305 atoms): 1,843 to 3,505 s each on 32 vCPUs (AMD EPYC).", "single points with a core hole in VASP, in PBEsol, then r²SCAN, then LAK, 7 runs (304 to 305 atoms): 2,446 to 7,496 s each on 32 vCPUs (AMD EPYC)."]}